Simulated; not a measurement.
{"formula": "K2CoF4", "space_group": "C2/m", "property": "band gap", "method": {"name": "HSE06, without phonons or spin–orbit coupling", "program": "dft", "known_error": "In our tests on 44 magnetic insulators of 3d metals, HSE06 missed the measured gap, mostly an edge of absorption, by 0.7 eV on average, and was usually too wide."}, "notes": ["Whether the gap is direct is judged in the zone of the magnetic cell, which is twice as large as the crystal's primitive cell and folds its bands.", "Excitations within a partly filled d shell can absorb light far below this gap.", "The remaining notes are on the crystal's structure and ground state.", "r²SCAN+U can choose the wrong magnetic order, or give one to a crystal that really has none.", "With a U, an order of the d orbitals can distort a crystal far more than it really does."], "values": {"band_gap_eV": 5.03, "gap_type": "indirect", "least_direct_gap_eV": 5.07, "sizes_of_the_largest_moments_within_atomic_spheres_μB": {"Co": 2.64}}, "structure": {"cell": {"a": 5.738, "b": 5.749, "c": 7.132, "beta": 113.69}, "sites": [["K", "4i", 0.3528, 0, 0.7103], ["Co", "2a", 0, 0, 0], ["F", "4e", 0.25, 0.25, 0], ["F", "4i", 0.1527, 0, 0.3111]], "relaxed_in": "r²SCAN+U (U = 2.3 eV on Co)", "starting_structure": "a calculated one from the Materials Project"}, "ground_state": {"method": "r²SCAN+U", "program": "dft", "energy_above_hull_meV_per_atom": 0, "band_gap_eV": 3.88, "magnetic_order": "antiferromagnetic"}, "notes_on_the_results": {"notes": ["The remaining notes are on the crystal's structure and ground state.", "The crystal's structure is within 0.1 Å of space group I4/mmm.", "The crystal's relaxation began in space group I4/mmm with 7 atoms in the primitive cell, and didn't keep that symmetry."]}, "run_times": {"this_property": ["HSE06 single point with band energies (14 atoms, 36 k-points, bands at 3 k-points, spin-polarised): 36 s on 16 vCPUs (AMD EPYC)."]}}